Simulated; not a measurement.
{"formula": "AgCuO2", "space_group": "P2_1/c", "property": "band gap under pressure", "method": {"name": "r²SCAN, from cells of slightly less and more volume with the shape and atoms relaxed, at 0 K", "program": "dft", "known_error": "In our tests of r²SCAN on nine mostly stiff crystals without moments, the gap's dE/d ln V was on average 1.0 eV from the measured one and its dE/dP 7 meV per GPa, though a soft crystal's error per GPa can be many times that."}, "notes": ["The remaining notes are on the crystal's structure and ground state.", "A real form can lie above another if it is made at high pressure or temperature. DFT can also misrank two forms, as r²SCAN puts rutile above anatase, and hcp Co above bcc.", "r²SCAN binds monovalent Cu in oxides too weakly against divalent Cu and the metal, by about 0.1 eV for each Cu atom in our test against measurement. So it makes Cu₂O unstable against CuO and Cu, though the real one is stable."], "caution": "The crystal's structure or ground state is in some doubt; see the notes after the results.", "values": {"gap_slope_with_pressure_meV_per_GPa": null, "gap_slope_with_log_volume_eV": null, "least_direct_gap_slope_with_log_volume_eV": null, "hydrostatic_bulk_modulus_GPa": 95.9}, "measured": ["Measured on CuAgO2 (C2/m): bulk modulus 118.2 GPa (high-pressure X-ray powder diffraction to 36 GPa)."], "structure": {"cell": {"a": 5.833, "b": 3.278, "c": 5.1, "beta": 108.34}, "sites": [["Ag", "2a", 0, 0, 0], ["Cu", "2d", 0.5, 0, 0.5], ["O", "4e", 0.3172, 0.1624, 0.7207]], "relaxed_in": "r²SCAN", "starting_structure": "a calculated one from the Alexandria database"}, "ground_state": {"method": "r²SCAN", "program": "dft", "energy_above_hull_meV_per_atom": 25, "band_gap_eV": 0.05, "magnetic_order": "none"}, "notes_on_the_results": {"notes": ["With 1% less and more volume (steps of 0.01 in ln V), and the shape and atoms relaxed, the pressure changes by +0.99 and −0.93 GPa, which is a bulk modulus of 95.9 GPa. Each 1% of volume changes a by 0.06%, b by 0.69% and c by 0.22%, and the angles too.", "The r²SCAN gap falls under 0.05 eV, which counts as none, when squeezed, so no slope is given. From the squeezed cell to the stretched one, the conduction bands begin 0.032, 0.053 and 0.073 eV above the top of the valence bands.", "The remaining notes are on the crystal's structure and ground state.", "The crystal lies 25 meV per atom above another structure of this formula, in space group P6_3/mmc.", "In r²SCAN, a gap as narrow as this crystal's is often half the real one, or less."]}, "run_times": {"this_property": ["r²SCAN relaxation in a fixed cell, 9 runs (8 atoms, 972 k-points): from 6 s (1 step) to 21 s (4 steps) on 16 vCPUs, summing to 1.9 min.", "r²SCAN single point with band energies, 3 runs (8 atoms): from 4 s (240 k-points, bands at 356 k-points) to 8 s (480 k-points, bands at 624 k-points) on 16 vCPUs (AMD EPYC), summing to 19 s.", "Together these used 35 vCPU-minutes."]}}